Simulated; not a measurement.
{"formula": "MoHC2O3Cl6", "space_group": "P-1", "property": "orbital make-up of the electronic states", "method": {"name": "r²SCAN+U+rVV10 (U = 2.7 eV on Mo), with Löwdin's projections of the states", "program": "our DFT code", "known_error": "In our tests on eleven compounds of Cr to Ni, VASP's U, which acts on other orbitals than our DFT code's, gave the d states 1 to 9 points more of the valence edge, in one made the lowest empty state another band's, and moved the d states' centre up by up to 0.4 eV and the anion's p down by up to 0.6 in the five where those were compared, while another choice of orbitals often changes a share by 10 to 60% of itself."}, "notes": ["Our DFT code projects the states on free atoms' orbitals, made orthogonal by Löwdin's method, and our own script averages over energy, so counts and shares are approximate.", "A shell's centre is the mean energy of the middle 80% of its filled states, over all its element's atoms, and its marks are the means around their 10% and 90% points. Its count includes its share of the bonds, so a formally empty shell has one too.", "What a shell has below the lowest energy that is counted, as in the 2s bands of N, O and F, is left out, so its count can be short.", "Energies are from the valence-band top, and states are counted down to −12 eV. A shell may have gaps between its marks, so its centre is a mean and needn't be a level. Weight in a distant band can pull a mark far out, and the centre too.", "The U lowers the filled states of the shell that it acts on and raises the empty ones, so these figures depend on its size.", "The shares of the highest filled and the lowest empty state are means over any states that are degenerate with them. Those within 0.3 eV can differ, since a flatter band nearby can outweigh that state.", "The rest of the states lies in shells that aren't named, such as most elements' outer s, or in no orbital, as between the atoms. Most metals' empty p shells aren't projected on, so their neighbours' counts and shares take in part of that weight.", "The remaining notes are on the crystal's structure and ground state.", "r²SCAN+U+rVV10 can choose the wrong magnetic order, or give one to a crystal that really has none.", "A U can give moments to a compound with one d electron that really has none, as it does the metal SrVO₃, and VO₂, whose ions really pair."], "caution": "The crystal's structure or ground state is in some doubt; see the notes after the results.", "structure": {"cell": {"a": 5.87, "b": 7.497, "c": 12.053, "alpha": 81.36, "beta": 89.04, "gamma": 74.44}, "sites": [["Mo", "2i", 0.1671, 0.3151, 0.4212], ["H", "2i", 0.0407, 0.7153, 0.8122], ["C", "2i", 0.1655, 0.4614, 0.8029], ["C", "2i", 0.2903, 0.2683, 0.8693], ["O", "2i", 0.1109, 0.4726, 0.7043], ["O", "2i", 0.1183, 0.5976, 0.862], ["O", "2i", 0.3494, 0.1799, 0.521], ["Cl", "2i", 0.0332, 0.0914, 0.3425], ["Cl", "2i", 0.0524, 0.1621, 0.8997], ["Cl", "2i", 0.1948, 0.6203, 0.4662], ["Cl", "2i", 0.4145, 0.3481, 0.2718], ["Cl", "2i", 0.4262, 0.284, 0.9951], ["Cl", "2i", 0.4978, 0.1411, 0.7836]], "relaxed_in": "r²SCAN+U+rVV10 (U = 2.7 eV on Mo)", "starting_structure": "a measured one from the Crystallography Open Database"}, "values": {"filled_shells": {"Mo 4d": {"electrons_per_atom": 3.8, "centre_eV": -3.8, "lower_mark_eV": -4.9, "upper_mark_eV": -1.1}, "H 1s": {"electrons_per_atom": 0.3, "centre_eV": -7.53, "lower_mark_eV": -9.4, "upper_mark_eV": -3.0}, "C 2p": {"electrons_per_atom": 1.7, "centre_eV": -6.09, "lower_mark_eV": -7.9, "upper_mark_eV": -3.6}, "O 2p": {"electrons_per_atom": 4.4, "centre_eV": -4.14, "lower_mark_eV": -7.9, "upper_mark_eV": -1.6}, "Cl 3p": {"electrons_per_atom": 5.2, "centre_eV": -2.11, "lower_mark_eV": -5.1, "upper_mark_eV": -0.8}}, "shares_within_0.3_eV_of_the_valence_band_top_percent": {"Cl 3p": 64, "Mo 4d": 33, "O 2p": 1, "the rest": 2}, "shares_within_0.3_eV_of_the_conduction_band_bottom_percent": {"Mo 4d": 62, "O 2p": 21, "Cl 3p": 12, "C 2p": 1, "the rest": 4}, "shares_of_the_highest_filled_state_percent": {"Cl 3p": 66, "Mo 4d": 31, "O 2p": 1, "the rest": 2}, "shares_of_the_lowest_empty_state_percent": {"Mo 4d": 57, "O 2p": 27, "Cl 3p": 9, "C 2p": 3, "the rest": 5}, "other_spins_edge_below_the_valence_band_top_eV": 0.55, "other_spins_edge_above_the_conduction_band_bottom_eV": 0.1, "top_and_bottom_have_opposite_spins": false}, "ground_state": {"method": "r²SCAN+U+rVV10", "program": "our DFT code", "energy_above_hull_meV_per_atom": 143, "magnetic_order": "ferromagnetic", "kind_of_order_is_decided_in_this_method": false}, "notes_on_the_results": {"notes": ["The remaining notes are on the crystal's structure and ground state.", "The magnetic order is undecided, since the lowest states are too close to rank with confidence.", "The gap depends on the order: in r²SCAN+U+rVV10 and on the same k-points, another state, with opposed spins and no net moment, has a gap that is 0.08 eV wider.", "The electrons with a U may settle in several states, and this is the lowest that a search found in this cell.", "A U works against bonds between atoms of Mo or W, and favours moments in their place. In this crystal, atoms of Mo or W have moments, and their polyhedra share edges or faces. Not all such neighbours really bond. But if these do, their moments, their couplings and the gap may be false, and a form with shorter bonds may be more stable. An oxide may also seem much more stable than it is: of 36 with such moments, the U lowered the energy above the hull in 28, and by over 100 meV per atom in 11.", "The gap in r²SCAN+U+rVV10 may be too narrow, but a U on Mo or W can also open a gap in a crystal that is really a metal."]}, "run_times": {"this_property": ["Our DFT code, r²SCAN+U+rVV10 single point with density of states (26 atoms, 60 k-points, 400-point k-mesh for the density of states, spin-polarised): 8.0 min on 16 vCPUs (Intel Xeon)."]}}